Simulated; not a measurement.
{"formula": "Rb2Mg2S3", "space_group": "C2/m", "property": "orbital make-up of the electronic states", "method": {"name": "r²SCAN+rVV10, with Löwdin's projections of the states", "program": "our DFT code", "known_error": "In our tests on 61 crystals, our DFT code and VASP agreed within 0.05 eV on a centre and 1 point on a share nine times in ten, but another choice of orbitals often changes a share by 10 to 60% of itself, and typically moves a centre by 0.1 eV, or by 0.3 for an early metal's d and 0.7 for a metal's p."}, "notes": ["Our DFT code projects the states on free atoms' orbitals, made orthogonal by Löwdin's method, and our own script averages over energy, so counts and shares are approximate.", "A shell's centre is the mean energy of the middle 80% of its filled states, over all its element's atoms, and its marks are the means around their 10% and 90% points. Its count includes its share of the bonds, so a formally empty shell has one too.", "Energies are from the valence-band top, and states are counted down to −17 eV. A shell may have gaps between its marks, so its centre is a mean and needn't be a level. Weight in a distant band can pull a mark far out, and the centre too.", "The shares of the highest filled and the lowest empty state are means over any states that are degenerate with them. Those within 0.3 eV can differ, since a flatter band nearby can outweigh that state.", "These states are calculated without spin–orbit coupling, which would split Rb 4p.", "The remaining notes are on the crystal's structure and ground state.", "The gap in r²SCAN+rVV10 is typically 20 to 30% too narrow, by our tests."], "caution": "Some of these results are doubtful; see the notes after them.", "values": {"filled_shells": {"Rb 4p": {"electrons_per_atom": 6.0, "centre_eV": -10.52, "lower_mark_eV": -11.0, "upper_mark_eV": -10.2}, "S 3p": {"electrons_per_atom": 5.4, "centre_eV": -1.68, "lower_mark_eV": -3.2, "upper_mark_eV": -0.6}}, "shares_within_0.3_eV_of_the_valence_band_top_percent": {"S 3p": 97, "the rest": 3}, "shares_within_0.3_eV_of_the_conduction_band_bottom_percent": {"S 3p": 4, "the rest": 96}, "shares_of_the_highest_filled_state_percent": {"S 3p": 98, "the rest": 2}, "shares_of_the_lowest_empty_state_percent": {"S 3p": 1, "the rest": 99}}, "structure": {"cell": {"a": 13.656, "b": 4.108, "c": 8.117, "beta": 123.34}, "sites": [["Rb", "4i", 0.4353, 0, 0.6491], ["Mg", "4i", 0.1921, 0, 0.071], ["S", "2a", 0, 0, 0], ["S", "4i", 0.1923, 0, 0.7621]], "relaxed_in": "r²SCAN+rVV10", "starting_structure": "a calculated one from the Alexandria database"}, "ground_state": {"method": "r²SCAN+rVV10", "program": "our DFT code", "energy_above_hull_meV_per_atom": 12, "magnetic_order": "none"}, "notes_on_the_results": {"notes": ["The highest energy at which Rb 4p holds most of the states is −9.91 eV, and the next band begins 6.15 eV above that.", "The rest of the states lies in shells that aren't named, such as most elements' outer s, or in no orbital, as between the atoms. At the conduction-band bottom it is so large that the named shells are a poor description. Most metals' empty p shells aren't projected on, so their neighbours' counts and shares take in part of that weight."]}, "run_times": {"this_property": ["Our DFT code, r²SCAN+rVV10 single point with density of states (7 atoms, 7×7×7 k-mesh, 15×15×15 k-mesh for the density of states): 51 s on 16 vCPUs (Intel Xeon)."]}}